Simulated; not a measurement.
{"formula": "Rb2KGaAs2", "space_group": "Ibam", "property": "orbital make-up of the electronic states", "method": {"name": "r²SCAN+rVV10, with Löwdin's projections of the states", "program": "our DFT code", "known_error": "In our tests on 61 crystals, our DFT code and VASP agreed within 0.05 eV on a centre and 1 point on a share nine times in ten, but another choice of orbitals often changes a share by 10 to 60% of itself, and typically moves a centre by 0.1 eV, or by 0.3 for an early metal's d and 0.7 for a metal's p."}, "notes": ["Our DFT code projects the states on free atoms' orbitals, made orthogonal by Löwdin's method, and our own script averages over energy, so counts and shares are approximate.", "A shell's centre is the mean energy of the middle 80% of its filled states, over all its element's atoms, and its marks are the means around their 10% and 90% points. Its count includes its share of the bonds, so a formally empty shell has one too.", "Energies are from the valence-band top, and states are counted down to −17 eV. A shell may have gaps between its marks, so its centre is a mean and needn't be a level. Weight in a distant band can pull a mark far out, and the centre too.", "The shares of the highest filled and the lowest empty state are means over any states that are degenerate with them. Those within 0.3 eV can differ, since a flatter band nearby can outweigh that state.", "These states are calculated without spin–orbit coupling, which would split Rb 4p."], "caution": "Some of these results are doubtful; see the notes after them.", "structure": {"cell": {"a": 7.657, "b": 14.856, "c": 6.785}, "sites": [["Rb", "8j", 0.2269, 0.3254, 0], ["K", "4a", 0, 0, 0.25], ["Ga", "4b", 0.5, 0, 0.25], ["As", "8j", 0.1803, 0.5889, 0]], "relaxed_in": "r²SCAN+rVV10", "starting_structure": "a calculated one from the Alexandria database"}, "values": {"filled_shells": {"Rb 4p": {"electrons_per_atom": 6.0, "centre_eV": -12.11, "lower_mark_eV": -12.3, "upper_mark_eV": -11.9}, "K 3p": {"electrons_per_atom": 6.0, "centre_eV": -14.73, "lower_mark_eV": -15.0, "upper_mark_eV": -14.5}, "Ga 4s": {"electrons_per_atom": 1.1, "centre_eV": -6.09, "lower_mark_eV": -10.8, "upper_mark_eV": -4.4}, "Ga 4p": {"electrons_per_atom": 1.9, "centre_eV": null, "lower_mark_eV": null, "upper_mark_eV": -1.0}, "As 4s": {"electrons_per_atom": 1.6, "centre_eV": -9.48, "lower_mark_eV": -10.9, "upper_mark_eV": -6.1}, "As 4p": {"electrons_per_atom": 4.3, "centre_eV": -1.27, "lower_mark_eV": -4.0, "upper_mark_eV": -0.2}}, "shares_within_0.3_eV_of_the_valence_band_top_percent": {"As 4p": 92, "the rest": 8}, "shares_within_0.3_eV_of_the_conduction_band_bottom_percent": {"As 4s": 24, "As 4p": 12, "Ga 4s": 2, "the rest": 62}, "shares_of_the_highest_filled_state_percent": {"As 4p": 95, "the rest": 5}, "shares_of_the_lowest_empty_state_percent": {"As 4s": 27, "As 4p": 2, "Ga 4s": 2, "the rest": 69}}, "ground_state": {"method": "r²SCAN+rVV10", "program": "our DFT code", "energy_above_hull_meV_per_atom": 0, "magnetic_order": "none"}, "notes_on_the_results": {"notes": ["Part of Ga 4p lies far down, among the s bands, which pull its lower mark down to −10.4 eV, and can pull its centre too, which comes out at −4.10 eV, so neither is given as a value.", "The highest energy at which Rb 4p holds most of the states is −11.93 eV, and the next band begins 1.05 eV above that. The highest energy at which K 3p holds most of the states is −14.43 eV, and the next band begins 2.05 eV above that.", "The rest of the states lies in shells that aren't named, such as most elements' outer s, or in no orbital, as between the atoms. At the conduction-band bottom it is so large that the named shells are a poor description. Most metals' empty p shells aren't projected on, so their neighbours' counts and shares take in part of that weight.", "The remaining notes are on the crystal's structure and ground state.", "At its size, the gap in r²SCAN+rVV10 is typically 20 to 40% too narrow, by our tests, and can be under half the real one."]}, "run_times": {"this_property": ["Our DFT code, r²SCAN+rVV10 single point with density of states (12 atoms, 5×5×5 k-mesh, 9×9×9 k-mesh for the density of states): 39 s on 16 vCPUs (Intel Xeon)."]}}